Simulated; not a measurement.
{"formula": "Al2GeSe", "space_group": "I-42d", "property": "point defect", "of": {"defect": "Se on Ge's site"}, "method": {"name": "HSE06 supercell at one k-point, with the atoms held where r²SCAN left them after a search in PBEsol, and corrected for its size", "program": "VASP 6.6.1, with our DFT code for the band gap and the permittivities, and pydefect 0.10.1 for the correction", "known_error": "This sort of defect wasn't checked systematically, but donors' levels deeper than 0.1 eV were 0.3 eV from measured ones on average, and anion vacancies' 0.5 eV."}, "notes": ["Charges from +2 to 0 were calculated, in a supercell of 48 atoms whose images lie 10.7 Å apart. There, at one mean-value k-point, away from Γ, VASP relaxed ten defect structures with PBEsol, and then, with r²SCAN, the best at each charge that the defect held. A relaxation stops, often at its first step in the second functional, once it is predicted to gain under 4 meV more in the first or 8 meV in the second, and that gain is counted. One that runs out of steps may have up to 50 meV left. The size correction (after Kumagai and Oba) uses a static permittivity of 12.1 to 12.4 by axis.", "Only the nearest neighbours are listed, so longer bonds may be left out.", "The remaining notes are on the crystal's structure and ground state.", "The gap in r²SCAN is typically 20 to 30% too narrow, by our tests."], "caution": "Some of these results are doubtful; see the notes after them.", "structure": {"cell": {"a": 5.723, "c": 11.576}, "sites": [["Al", "8d", 0.2317, 0.25, 0.125], ["Ge", "4a", 0, 0, 0], ["Se", "4b", 0, 0, 0.5]], "relaxed_in": "r²SCAN", "starting_structure": "a calculated one from the Alexandria database"}, "values": {"host_band_gap_eV": 1.81, "stable_charges": [2, 0], "further_charges_may_be_stable": true, "transition_levels": [{"charges": "+2/0", "above_valence_band_eV": 1.28, "below_conduction_band_eV": 0.53}]}, "ground_state": {"method": "r²SCAN", "program": "our DFT code", "energy_above_hull_meV_per_atom": 13, "magnetic_order": "none"}, "notes_on_the_results": {"notes": ["VASP then ran HSE06 on two of the defect's structures and on the perfect cell, with the atoms held. Those are the states that were stable in r²SCAN or might become so, and the hybrid hasn't tested any other charge. The valence-band top is the perfect cell's highest level, moved by r²SCAN's step from its k-point to the true top, and the gap of 1.8 eV is HSE06's by our DFT code.", "As the Fermi level rises through the gap, the defect's charge goes from +2 to 0. (+2/0) lies 1.28 eV above the valence-band top and 0.53 eV below the conduction-band bottom. It takes more than one electron at once (negative U), and there the charge +1 lies 0.38 eV higher by a hydrogen-like estimate. No negative state was found to be stable in the gap.", "Counting from the valence-band top, the study from r²SCAN's energies, in the same gap, has (+2/0) at 1.27 eV.", "At a charge of +2, it has 4 Al at 2.57 Å, where Ge had 4 Al at 2.43 Å. At a charge of 0, it has 4 Al at 2.41 to 2.71 Å, where Ge had 4 Al at 2.43 Å, and lies 0.4 Å off the site, and one Al atom has moved 1.4 Å off its site.", "No run was made at a negative charge, since the search stops where PBEsol shows no level of the defect's own for more electrons, so such a state isn't ruled out."]}, "run_times": {"this_property": ["Our DFT code, r²SCAN single point (8 atoms, 75 k-points): 6 s on 4 vCPUs (AMD EPYC).", "Our DFT code, HSE06 single point with band energies (8 atoms, 75 k-points, bands at 6 k-points): 67 s on 16 vCPUs (AMD EPYC).", "Our DFT code, r²SCAN single point with band energies (8 atoms, 5×5×5 k-mesh, bands at 4 k-points): 7 s on 4 vCPUs (AMD EPYC).", "Our DFT code, r²SCAN DFPT Γ-point phonons, permittivity and Born charges with their ground state (8 atoms, 75 k-points, further k-points of its own for the field's response): 32 s on 16 vCPUs (AMD EPYC).", "pydefect, finite-size charge corrections, 8 runs: 2 to 3 s each on 4 vCPUs, summing to 20 s.", "Its runs, timed or not, include those on the perfect crystal, and the semilocal search for the defect's structures."]}}